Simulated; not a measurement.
{"formula": "Hf4NiCu", "space_group": "P4/mmm", "property": "magnetic moments under pressure", "method": {"name": "r²SCAN, from cells of slightly less and more volume with the shape and atoms relaxed, at 0 K", "program": "dft", "known_error": "In our tests of r²SCAN on three strongly magnetic metals, the net moment's fall with pressure was within 12% of the measured one in two of them, but three times too small in YFe₂, and in 29 crystals whose d ln m/d ln V was 1 or more, another meta-GGA found no magnetic order in half, and typically differed by a factor of two in the rest."}, "notes": ["The values leave out spin–orbit coupling."], "caution": "The crystal's structure or ground state is in some doubt; see the notes after the results.", "structure": {"cell": {"a": 3.167, "c": 10.85}, "sites": [["Hf", "2g", 0, 0, 0.3399], ["Hf", "2h", 0.5, 0.5, 0.1485], ["Ni", "1a", 0, 0, 0], ["Cu", "1d", 0.5, 0.5, 0.5]], "relaxed_in": "r²SCAN", "starting_structure": "a calculated one from the Alexandria database"}, "values": {"log_moment_slope_with_log_volume": 10.9, "hydrostatic_bulk_modulus_GPa": 131}, "ground_state": {"method": "r²SCAN", "program": "dft", "energy_above_hull_meV_per_atom": 26, "magnetic_order": "antiferromagnetic", "kind_of_order_is_decided_in_this_method": false}, "notes_on_the_results": {"notes": ["With 2% less and more volume (steps of 0.02 in ln V), and the shape and atoms relaxed, in the same magnetic order, the pressure changes by +2.73 and −2.52 GPa, which is a bulk modulus of 131 GPa. Each 1% of volume changes a by 0.30% and c by 0.41%.", "The integral of the spin density's size, which is 0.06 μB per atom, changes by −24.54% when squeezed and by +19.25% when stretched, so d ln m/d ln V is 10.95.", "The remaining notes are on the crystal's structure and ground state.", "The magnetic order is undecided, since the lowest states are too close to rank with confidence. Only some starts reach its moments, and DFT often gives such a metal moments that the real one lacks, so this one's may not be real."]}, "run_times": {"this_property": ["r²SCAN relaxation in a fixed cell, 5 runs (12 atoms, 384 k-points, spin-polarised): from 23 s (1 step) to 76 s (3 steps) on 16 vCPUs, summing to 3.8 min."]}}